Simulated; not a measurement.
{"formula": "Gd6PuO12", "space_group": "R-3", "property": "orbital make-up of the electronic states", "method": {"name": "r²SCAN+U (U = 1 eV on Pu), with Löwdin's projections of the states", "program": "dft", "known_error": "We haven't tested it with a U on an f shell, and without a U another choice of orbitals often changes a share by 10 to 60% of itself, and typically moves a centre by 0.1 eV, or by 0.3 for an early metal's d and 0.7 for a metal's p."}, "notes": ["The DFT code projects the states on free atoms' orbitals, made orthogonal by Löwdin's method, and our own script averages over energy, so counts and shares are approximate.", "A shell's centre is the mean energy of the middle 80% of its filled states, over all its element's atoms, and its marks are the means around their 10% and 90% points. Its count includes its share of the bonds, so a formally empty shell has one too.", "What a shell has below the lowest energy that is counted, as in the 2s bands of N, O and F, is left out, so its count can be short.", "r²SCAN puts Gd's filled 4f states about 3 eV too high, and its empty ones too low.", "Energies are from the valence-band top, and states are counted down to −12 eV. A shell may have gaps between its marks, so its centre is a mean and needn't be a level. Weight in a distant band can pull a mark far out, and the centre too.", "The U lowers the filled states of the shell that it acts on and raises the empty ones, so these figures depend on its size.", "In reality the 5f states of Pu are much changed by spin–orbit coupling and by correlation, which are left out, so their figures are only a rough guide.", "The shares of the highest filled and the lowest empty state are means over any states that are degenerate with them. Those within 0.3 eV can differ, since a flatter band nearby can outweigh that state.", "The rest of the states lies in shells that aren't named, such as most elements' outer s, or in no orbital, as between the atoms. Most metals' empty p shells aren't projected on, so their neighbours' counts and shares take in part of that weight.", "The d shells of Gd and Pu are wide enough to take in part of the neighbours' states, so their weight in the filled states can be too high.", "These states are calculated without spin–orbit coupling, which would split Gd 4f.", "The remaining notes are on the crystal's structure and ground state.", "r²SCAN+U can choose the wrong magnetic order, or give one to a crystal that really has none."], "caution": "The crystal's structure or ground state is in some doubt; see the notes after the results.", "structure": {"cell": {"a": 10.038, "c": 9.528}, "sites": [["Gd", "18f", 0.041, 0.2533, 0.6429], ["Pu", "3a", 0, 0, 0], ["O", "18f", 0.0327, 0.2226, 0.4], ["O", "18f", 0.0401, 0.1948, 0.8891]], "relaxed_in": "r²SCAN+U (U = 1 eV on Pu)", "starting_structure": "a guess, made by putting other elements into another crystal's structure, and relaxing or resizing it with learned potentials"}, "values": {"filled_shells": {"Gd 5d": {"electrons_per_atom": 1.2, "centre_eV": -2.45, "lower_mark_eV": -3.6, "upper_mark_eV": -1.1}, "Gd 4f": {"electrons_per_atom": 7.1, "centre_eV": -2.22, "lower_mark_eV": -2.6, "upper_mark_eV": -1.5}, "Pu 6d": {"electrons_per_atom": 1.6, "centre_eV": -3.62, "lower_mark_eV": -4.1, "upper_mark_eV": -2.4}, "Pu 5f": {"electrons_per_atom": 4.7, "centre_eV": -1.94, "lower_mark_eV": -3.3, "upper_mark_eV": -0.3}, "O 2p": {"electrons_per_atom": 4.8, "centre_eV": -2.07, "lower_mark_eV": -3.6, "upper_mark_eV": -0.6}}, "shares_within_0.3_eV_of_the_valence_band_top_percent": {"O 2p": 68, "Pu 5f": 15, "Gd 4f": 11, "Gd 5d": 3, "the rest": 3}, "shares_within_0.3_eV_of_the_conduction_band_bottom_percent": {"Pu 5f": 80, "O 2p": 16, "Gd 5d": 2, "the rest": 2}, "shares_of_the_highest_filled_state_percent": {"O 2p": 49, "Pu 5f": 42, "Gd 4f": 4, "Gd 5d": 2, "the rest": 3}, "shares_of_the_lowest_empty_state_percent": {"Pu 5f": 77, "O 2p": 18, "Gd 5d": 2, "the rest": 3}}, "ground_state": {"method": "r²SCAN+U", "program": "dft", "energy_above_hull_meV_per_atom": 0, "magnetic_order": "antiferromagnetic"}, "notes_on_the_results": {"notes": ["The remaining notes are on the crystal's structure and ground state.", "The ground state's moments on plutonium are the spins alone, without the orbital moments that spin–orbit coupling brings. The real moments on plutonium, and their order, may be quite different, or they may vanish.", "An order of the f orbitals strains the crystal by up to 0.2% and shifts atoms by up to 0.02 Å, which is averaged out in the structure that is given.", "The electrons with a U may settle in several states, and this is the lowest that a search found in this cell."]}, "run_times": {"this_property": ["r²SCAN+U single point with density of states (38 atoms, 48 k-points, 405-point k-mesh for the density of states, spin-polarised): 8.6 min on 16 vCPUs (Intel Xeon)."]}}